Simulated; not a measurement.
{"formula": "Sr3Pt4Ga4", "space_group": "I-43m", "property": "electric field gradients and quadrupole couplings", "method": {"name": "r²SCAN", "program": "dft", "known_error": "These runs use's own PAW data, which differ from the ground state's."}, "notes": ["The gradients are for atoms at rest. Vzz is the tensor's principal value of largest size. A coupling is the size of eQVzz/h, for the isotope's tabulated quadrupole moment Q (Stone, IAEA, INDC(NDS)-0833, 2021).", "Spin–orbit coupling is left out, which can move the gradients at and beside Pt. In our tests it moved some heavy elements' by next to nothing, and Bi's in Bi₂Se₃ by over half.", "We haven't compared a gradient at Pt with measurement, so the known error doesn't cover it."], "caution": "Some of these results are doubtful; see the notes after them.", "values": {"sites": {"Sr": {"Vzz_1e21_V_per_m2": -15.0, "asymmetry": 0.0, "isotope": "87Sr", "quadrupole_coupling_size_MHz": 110, "highest_NQR_line_MHz": 18.4}, "Pt": {"Vzz_1e21_V_per_m2": -2.34, "asymmetry": 0.0, "Vzz_axis": "along ⟨111⟩ (towards a neighbouring Ga)"}, "Ga": {"Vzz_1e21_V_per_m2": -10.7, "asymmetry": 0.0, "isotope": "69Ga", "quadrupole_coupling_size_MHz": 44.3, "highest_NQR_line_MHz": 22.2}}}, "structure": {"cell": {"a": 7.839}, "sites": [["Sr", "6b", 0, 0.5, 0.5], ["Pt", "8c", 0.1357, 0.1357, 0.1357], ["Ga", "8c", 0.3139, 0.3139, 0.3139]], "relaxed_in": "r²SCAN", "starting_structure": "a calculated one from the Alexandria database"}, "ground_state": {"method": "r²SCAN", "program": "dft", "energy_above_hull_meV_per_atom": 22, "magnetic_order": "none"}, "notes_on_the_results": {"notes": ["Among the atoms of Pt, Vzz lies along 4 different directions.", "By Löwdin's projections in the DFT code, Pt's d orbitals hold 9.01 electrons, and dxy + dx²−y² − (dxz + dyz)/2 − dz² is +0.05, with z along the axis of Vzz. These counts move charge from anions to cations, so they compare only between sites with like neighbours, and to about 0.03 electron. A positive imbalance makes Vzz more positive, but uneven p orbitals, which aren't counted, often outweigh it.", "The gradient at Pt is what is left of large parts that cancel.", "At Sr and Ga, a coarser mesh of k-points may change the gradient by up to a quarter, or by 0.04 × 10²¹ V/m² where it is small."]}, "run_times": {"this_property": ["r²SCAN single point with electric field gradients (11 atoms, 10×10×10 k-mesh): 26 s on 4 vCPUs (Intel Xeon).", "r²SCAN single point with electric field gradients on a coarser k-mesh as a check (11 atoms, 8×8×8 k-mesh): 34 s on 4 vCPUs (Intel Xeon).", "r²SCAN single point (11 atoms, 8×8×8 k-mesh): 47 s on 4 vCPUs (Intel Xeon).", "Together these used 7.1 vCPU-minutes."]}}